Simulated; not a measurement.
{"formula": "MnCo5Pt6", "space_group": "P2/m", "property": "electric field gradients and quadrupole couplings", "method": {"name": "r²SCAN", "program": "dft", "known_error": "These runs use the DFT code's usual PAW data, as the ground state did."}, "notes": ["The gradients are for atoms at rest. Vzz is the tensor's principal value of largest size. A coupling is the size of eQVzz/h, for the isotope's tabulated quadrupole moment Q (Stone, IAEA, INDC(NDS)-0833, 2021). A site's number counts its element's sites in the structure's order.", "Spin–orbit coupling is left out, which can move the gradients at and beside Pt. In our tests it moved some heavy elements' by next to nothing, and Bi's in Bi₂Se₃ by over half.", "The gradients are those of the magnetic state, whose order, uneven filling of the orbitals or slight distortion can give a site a gradient or an asymmetry that the structure's symmetry forbids. Where it makes a site's atoms differ, the largest is given. An NQR line leaves out the hyperfine field of that order, which would split it.", "The remaining notes are on the crystal's structure and ground state.", "r²SCAN puts the magnetic metals Cr, Fe and Co too low in energy beside many of their compounds, so one that has been made can seem unstable, most of all where that element is among its competing phases.", "r²SCAN can give a metal moments that are too large, or that the real one lacks, and can choose the wrong order."], "caution": "Some of these results are doubtful; see the notes after them.", "values": {"sites": {"Mn": {"Vzz_1e21_V_per_m2": -1.35, "asymmetry": 0.06, "isotope": "55Mn", "quadrupole_coupling_size_MHz": 10.8, "highest_NQR_line_MHz": 3.23}, "Co1": {"Vzz_1e21_V_per_m2": 3.53, "asymmetry": 0.65, "isotope": "59Co", "quadrupole_coupling_size_MHz": 35.9, "highest_NQR_line_MHz": 7.34}, "Co2": {"Vzz_1e21_V_per_m2": 4.24, "asymmetry": 0.48, "isotope": "59Co", "quadrupole_coupling_size_MHz": 43.1, "highest_NQR_line_MHz": 9.01}, "Co3": {"Vzz_1e21_V_per_m2": 1.58, "asymmetry": 0.58, "isotope": "59Co", "quadrupole_coupling_size_MHz": 16.1, "highest_NQR_line_MHz": 3.32}, "Pt1": {"Vzz_1e21_V_per_m2": 7.33, "asymmetry": 0.23, "Vzz_axis": "at 47° to its shortest bond (to Co)"}, "Pt2": {"Vzz_1e21_V_per_m2": 8.02, "asymmetry": 0.3, "Vzz_axis": "at 49° to its shortest bond (to Co)"}}}, "structure": {"cell": {"a": 4.606, "b": 5.417, "c": 6.58, "beta": 91.72}, "sites": [["Mn", "1a", 0, 0, 0], ["Co", "1b", 0, 0.5, 0], ["Co", "2m", 0.3308, 0, 0.6697], ["Co", "2n", 0.3234, 0.5, 0.6748], ["Pt", "2j", 0.5, 0.2526, 0], ["Pt", "4o", 0.1755, 0.2523, 0.3386]], "relaxed_in": "r²SCAN", "starting_structure": "a calculated one from the Alexandria database"}, "ground_state": {"method": "r²SCAN", "program": "dft", "energy_above_hull_meV_per_atom": 32, "magnetic_order": "ferromagnetic"}, "notes_on_the_results": {"notes": ["By Löwdin's projections in the DFT code, Pt1's d orbitals hold 9.06 electrons, and dxy + dx²−y² − (dxz + dyz)/2 − dz² is −0.06, with z along the axis of Vzz; Pt2's d orbitals hold 9.06 electrons, and dxy + dx²−y² − (dxz + dyz)/2 − dz² is −0.06, with z along the axis of Vzz. These counts move charge from anions to cations, so they compare only between sites with like neighbours, and to about 0.03 electron. A positive imbalance makes Vzz more positive, but uneven p orbitals, which aren't counted, often outweigh it.", "The gradient at Pt1 and Pt2 is what is left of large parts that cancel.", "At Mn, Co1, Co2 and Co3, a coarser mesh of k-points may change the gradient by up to a quarter, or by 0.04 × 10²¹ V/m² where it is small.", "We haven't compared a gradient at Pt1 and Pt2 with measurement, so the known error doesn't cover it."]}, "run_times": {"this_property": ["r²SCAN single point with electric field gradients (12 atoms, 1,120 k-points, spin-polarised): 6.7 min on 16 vCPUs (Intel Xeon).", "r²SCAN single point with electric field gradients on a coarser k-mesh as a check (12 atoms, 560 k-points, spin-polarised): 3.0 min on 16 vCPUs (Intel Xeon).", "r²SCAN single point, with its SCF unconverged (12 atoms, 560 k-points, spin-polarised): 5.5 min on 16 vCPUs (AMD EPYC).", "r²SCAN single point (12 atoms, 560 k-points, spin-polarised): 6.5 min on 32 vCPUs (Intel Xeon).", "Together these used 7.5 vCPU-hours."]}}